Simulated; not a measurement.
{"material": "amorphous Ta₈₂Al₁₈ oxide", "nominal_atomic_percent": {"Al": 5.42, "O": 69.88, "Ta": 24.7}, "how_its_cells_were_made": "The learned potential PET-MAD-S 1.6 cooled 6 melts of about 100 atoms (starting temperature 4300 to 4400 K) at 94 to 97 K/ps, with its pressure corrected to DFT's, to 45% of their starting temperature, and then to 300 K in a few ps. VASP, in r²SCAN+rVV10 without spin, then relaxed each glass's atoms and volume at 0 K. Springs kept the hot anions from pairing. So fast a quench leaves more disorder than a real glass has, and the composition may really crystallise or unmix.", "cell": "Number 6 of 6. One cell's values scatter about the glass's.", "atoms_in_the_cell": {"Al": 5, "O": 70, "Ta": 25}, "structure": {"method": "A learned potential's quench, last relaxed in r²SCAN+rVV10 by our DFT code.", "cubic_cell_side_angstrom": 11.203, "positions_angstrom": {"Al": [[7.49, 8.54, 11.17], [2.94, 4.7, 1.13], [7.22, 3.98, 9.59], [0.4, 10.81, 2.81], [8.14, 4.09, 5.17]], "O": [[6.08, 8.96, 5.44], [1.67, 9.14, 6.46], [8.69, 4.79, 8.95], [3.15, 2.1, 0.33], [8.44, 1.5, 1.35], [9.43, 9.09, 7.31], [8.49, 3.0, 3.82], [1.01, 7.94, 10.9], [7.22, 10.84, 7.73], [10.45, 6.41, 7.64], [4.22, 0.45, 2.81], [4.49, 6.18, 7.1], [2.76, 9.65, 0.68], [3.12, 1.41, 5.57], [0.68, 9.92, 4.25], [6.4, 6.57, 8.94], [8.06, 6.98, 0.35], [5.13, 2.86, 4.03], [7.96, 2.43, 9.91], [6.68, 4.63, 11.11], [7.64, 6.86, 6.69], [8.74, 0.38, 4.97], [4.96, 0.06, 0.44], [9.52, 0.68, 7.68], [7.55, 9.81, 1.2], [1.01, 0.67, 6.72], [5.13, 8.81, 8.07], [2.93, 8.17, 9.54], [9.19, 6.29, 2.56], [2.01, 6.04, 8.12], [10.94, 4.3, 3.05], [1.82, 2.29, 8.63], [0.63, 7.21, 2.97], [6.19, 4.02, 8.18], [10.44, 7.77, 4.96], [9.75, 0.44, 10.33], [9.35, 5.38, 5.23], [2.16, 4.26, 10.75], [2.71, 8.56, 3.23], [0.14, 2.33, 0.86], [0.33, 9.55, 1.61], [1.72, 0.78, 2.44], [10.83, 3.05, 9.77], [0.18, 5.67, 10.02], [11.15, 9.66, 9.31], [5.37, 6.79, 3.87], [4.29, 0.12, 7.54], [8.19, 2.88, 6.46], [3.23, 7.59, 5.38], [9.22, 4.04, 0.65], [5.71, 8.39, 10.95], [6.52, 4.77, 5.43], [1.63, 0.38, 10.82], [4.0, 10.24, 5.32], [2.34, 6.38, 1.0], [8.24, 9.29, 9.81], [2.37, 10.46, 8.58], [4.47, 4.8, 1.93], [5.21, 9.19, 2.64], [2.61, 3.86, 6.64], [0.8, 2.54, 4.7], [2.19, 3.61, 2.31], [11.08, 3.65, 7.18], [3.68, 5.06, 4.7], [6.99, 4.87, 2.74], [6.76, 0.55, 3.17], [3.95, 5.99, 10.13], [10.46, 0.94, 3.01], [6.13, 0.77, 5.75], [1.14, 6.23, 5.33]], "Ta": [[6.22, 5.6, 7.22], [9.41, 2.18, 11.04], [2.75, 5.71, 6.24], [1.35, 8.26, 4.79], [9.45, 10.34, 8.91], [2.03, 6.36, 9.98], [10.46, 5.98, 3.75], [1.49, 2.45, 10.4], [8.08, 1.04, 6.56], [1.62, 8.14, 1.6], [1.27, 2.57, 6.54], [10.48, 4.75, 8.69], [5.63, 10.18, 6.92], [4.66, 1.17, 4.55], [6.04, 10.62, 1.83], [8.58, 1.31, 3.23], [0.71, 2.69, 2.75], [1.67, 9.7, 10.08], [5.24, 4.83, 3.59], [4.65, 8.41, 4.31], [2.56, 10.83, 6.72], [9.4, 7.42, 6.54], [4.92, 7.54, 9.54], [3.13, 0.42, 1.09], [7.92, 5.29, 1.13]]}}, "density": {"method": "The volume that VASP's r²SCAN+rVV10 gave after the learned potential's quench.", "known_error": "It was 4% from the measured density (root mean square) in 45 oxide glasses and dense films.", "g_per_cm3": 6.82}, "thermal_conductivity": {"method": "Calculated by the harmonic theory of Allen and Feldman, in r²SCAN+rVV10 without spin, by our plane-wave PAW DFT code. That relaxed the cell's atoms again at its volume, to 0.003 eV/Å, and found its force constants by perturbation theory, at 500 eV and Γ. They were interpolated to 4×4×4 wavevectors, with the long-ranged forces of the Born charges. A mode's diffusivity sums its couplings to the others by the heat flux, and we gave that sum's delta function a Gaussian's standard deviation of 1.1 meV, which is four spacings of the lower half of the modes. The modes have Bose–Einstein statistics, and the structure is frozen at every temperature. Anharmonicity, the long free paths of sound waves, any electrons' heat and a film's interfaces are left out.", "known_error": "It usually reads low, and it failed its check on films. For about 55 bulk oxide glasses at room temperature, it gave a median 0.8 of the measured value, and 0.65 to 1.1 for eight in ten. About a quarter of those were measured as diffusivities, which we multiplied by our own heat capacities. For 19 oxide and nitride films the median was 0.8 too, but that range was 0.5 to 1.6, and it predicted the changes between one laboratory's films no better than assuming none. In–Zn and In–Ga–Zn oxides read 0.45 to 0.75, and no oxide of Hf or Zr could be checked. Other temperatures are nearly unchecked, and the cold values can be much lower still, as Si₃N₄'s was at 100 K.", "at_300_k_w_per_m_k": 0.67, "along_x_y_and_z_at_300_k_w_per_m_k": [0.561, 0.72, 0.73], "by_temperature_w_per_m_k": {"100 K": 0.351, "150 K": 0.473, "200 K": 0.559, "250 K": 0.623, "300 K": 0.67, "400 K": 0.734, "500 K": 0.772, "600 K": 0.795}}, "dielectric_response": {"method": "Perturbation theory in r²SCAN+rVV10 by our DFT code, on a shifted 2×2×2 mesh, with the ions' part from the harmonic modes at Γ. One soft mode can dominate that part in a cell.", "known_error": "These weren't themselves checked against measurements. In 356 oxide cells both constants were a median 2% above those of a method in VASP, whose static constant erred by about 25% against measured oxides. That one was 1.6 to 1.8 times too high for five of nine films with much La or Zr, and only 0.4 to 0.6 of the four highest measured constants, those of Nb₂O₅, SrTa₂O₆, LaLuO₃ and a bismuth borate.", "electronic_dielectric_constant": 3.91, "static_dielectric_constant": 16.1, "mean_born_charges_e": {"Al": 3.33, "O": -2.36, "Ta": 5.93}}, "run_times": ["r²SCAN+rVV10 relaxation, perturbation theory with a field and Allen–Feldman sums in our DFT code (100 atoms): 534 s on 16 vCPUs (AMD EPYC)."]}